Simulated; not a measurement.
{"formula": "SrPd2Zn3", "space_group": "Cmcm", "property": "plasma frequency and Fermi velocity", "method": {"name": "r²SCAN", "program": "The DFT code and BoltzTraP2 26.3.1", "known_error": "In our tests on 28 metals, its plasma frequencies missed the measured ones by 13% in the median and were mostly too high, most of all in the magnets Fe and FeSn, at 1.7 and 2.6 times the measured."}, "notes": ["BoltzTraP2 interpolated the bands from 2743 irreducible k-points. The sums over the Fermi surface are at 300 K, without spin–orbit coupling. The plasma frequency is Drude's, unscreened. All electrons are taken to have one mean free path λ, which isn't calculated. Correlations that make electrons heavier are left out."], "structure": {"cell": {"a": 10.019, "b": 8.131, "c": 5.602}, "sites": [["Sr", "4c", 0, 0.1681, 0.25], ["Pd", "8e", 0.2903, 0, 0], ["Zn", "4c", 0, 0.566, 0.25], ["Zn", "8g", 0.1878, 0.7731, 0.25]], "relaxed_in": "r²SCAN", "starting_structure": "a calculated one from the Alexandria database"}, "values": {"plasma_frequency_eV": 3.79, "rms_fermi_velocity_1e5_m_per_s": 5.15, "resistivity_times_mean_free_path_1e-16_ohm_m2": 19.7, "lowest_plasma_frequency_eV": 2.5, "highest_plasma_frequency_eV": 4.77, "resistivity_times_mean_free_path_along_best_axis_1e-16_ohm_m2": 13.0, "resistivity_times_mean_free_path_along_worst_axis_1e-16_ohm_m2": 39.0}, "ground_state": {"method": "r²SCAN", "program": "dft", "energy_above_hull_meV_per_atom": 23, "magnetic_order": "none"}, "notes_on_the_results": {"notes": ["The plasma frequency is 4.77 eV along b, 3.76 along a and 2.50 along c, with a root mean square of 3.79. On their own k-mesh, these sums have 0.40 states per eV and atom at the Fermi level.", "The resistivity times λ is 13.0 × 10⁻¹⁶ Ω m² along b, 20.0 along a and 39.0 along c, with a harmonic mean of 19.7.", "The remaining notes are on the crystal's structure and ground state.", "The crystal lies 23 meV per atom above another structure of this formula, one built by analogy with a form of CaNi₂Zn₃, in space group P6/mmm."]}, "run_times": {"this_property": ["r²SCAN single point with band energies, 10 runs (12 atoms, 192 k-points): from 9 s (bands at 155 k-points) to 69 s (bands at 1,371 k-points) on 16 vCPUs, summing to 6.2 min.", "BoltzTraP2, band interpolation and Boltzmann transport, 5 runs (12 atoms, 5 bands): from 5 s (64 irreducible k-points) to 44 s (2,743 irreducible k-points) on 4 vCPUs (AMD EPYC), summing to 67 s.", "Together these used 1.7 vCPU-hours."]}}